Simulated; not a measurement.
{"formula": "InP", "space_group": "F-43m", "property": "relaxed structure and ground state", "method": {"name": "optB86b-vdW", "program": "VASP 6.6.1", "in_general": "The crystal is relaxed with density functional theory in VASP, a plane-wave PAW code, using optB86b-vdW, a nonlocal van der Waals functional, with spin. DFT starts from a learned potential's guess (PET-MAD or PET-OMat) where that lies near the starting structure, and from the starting structure too where the guess goes far. A few collinear magnetic orders are tried wherever a moment survives, and the relaxation keeps the starting symmetry unless such an order lowers it. All this is at 0 K, for perfectly ordered crystals, without zero-point energy, spin–orbit coupling or a Hubbard U. VASP gives the energies, forces and stresses, and our own optimiser moves the atoms and the cell, with the stress corrected for the finite cutoff."}, "values": {"volume_Å3_per_atom": 25.92, "density_g_per_cm3": 4.67, "formation_energy_eV_per_atom": -0.204, "band_gap_eV": 0.47, "least_direct_gap_eV": 0.47, "magnetic_order": "none"}, "structure": {"cell": {"a": 5.919}, "sites": [["In", "4a", 0, 0, 0], ["P", "4c", 0.25, 0.25, 0.25]], "relaxed_in": "optB86b-vdW", "starting_structure": "a measured one from the Crystallography Open Database", "before_relaxation": {"space_group": "F-43m", "cell": {"a": 5.869}, "sites": [["In", "4a", 0, 0, 0], ["P", "4c", 0.25, 0.25, 0.25]]}}, "measured": ["Measured at an unlisted temperature: a = 5.869 Å (Wyckoff, Crystal Structures, volume 1, 1963; COD 9008852). The relaxed volume is 2.6% larger."], "notes_on_the_results": {"notes": ["Relaxed InP: space group F-43m, 2 atoms in the primitive cell, 25.92 Å³ per atom, 4.67 g/cm³", "Neighbours: In has 4 P at 2.56 Å [InP₄ tetrahedron]. P has 4 In at 2.56 Å.", "Formation energy: −0.204 eV per atom, from tetragonal In (space group I4/mmm) and black P (space group Cmce; measured enthalpies start from red P or else from white P, which lies higher).", "Magnetism: no moments survive from a start with parallel spins.", "Band gap (optB86b-vdW): 0.47 eV, direct, at Γ."]}, "run_times": {"this_calculation": ["VASP, optB86b-vdW single point, 2 runs (2 atoms): 10 s (5×5×5 k-mesh, spin-polarised, light settings) and 14 s (7×7×7 k-mesh) on 16 vCPUs (AMD EPYC).", "The learned potential PET-OMat, finite-difference Hessian to precondition DFT's relaxation (2 atoms): 10 s on 4 vCPUs (AMD EPYC).", "VASP, optB86b-vdW relaxation (2 atoms, 6×6×6 k-mesh, 3 steps): 27 s on 16 vCPUs (AMD EPYC).", "VASP, optB86b-vdW single point with band energies (2 atoms, 7×7×7 k-mesh, bands at 98 k-points): 21 s on 16 vCPUs (AMD EPYC).", "Together these used 20 vCPU-minutes."]}}